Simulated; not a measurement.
{"formula": "K2BaBe2F8", "space_group": "R-3m", "property": "electric field gradients and quadrupole couplings", "method": {"name": "r²SCAN", "program": "dft", "known_error": "In our tests on 74 crystals, 83 quadrupole couplings of various elements lay typically 10% from the measured ones, and within 25% four times in five, though small ones can be far off."}, "notes": ["The gradients are for atoms at rest. Vzz is the tensor's principal value of largest size. A coupling is the size of eQVzz/h, for the isotope's tabulated quadrupole moment Q (Stone, IAEA, INDC(NDS)-0833, 2021). A site's number counts its element's sites in the structure's order.", "The remaining notes are on the crystal's structure and ground state.", "The gap of a halide in r²SCAN is typically 25 to 35% too narrow, by our tests."], "structure": {"cell": {"a": 5.444, "c": 20.93}, "sites": [["K", "6c", 0, 0, 0.2033], ["Ba", "3a", 0, 0, 0], ["Be", "6c", 0, 0, 0.4079], ["F", "6c", 0, 0, 0.3332], ["F", "18h", 0.1551, 0.8449, 0.568]], "relaxed_in": "r²SCAN", "starting_structure": "a calculated one, made by putting other elements into a structure from the Materials Project or the Crystallography Open Database and relaxing it with the learned potential PET-OMat"}, "values": {"sites": {"K": {"Vzz_1e21_V_per_m2": -0.38, "asymmetry": 0.0, "Vzz_axis": "along c (towards a neighbouring F)", "isotope": "39K", "quadrupole_coupling_size_MHz": 0.555, "highest_NQR_line_MHz": 0.277}, "Ba": {"Vzz_1e21_V_per_m2": -17.0, "asymmetry": 0.0, "isotope": "137Ba", "quadrupole_coupling_size_MHz": 97.2, "highest_NQR_line_MHz": 48.6}, "Be": {"Vzz_1e21_V_per_m2": 0.0}, "F1": {"Vzz_1e21_V_per_m2": 4.67, "asymmetry": 0.0}, "F2": {"Vzz_1e21_V_per_m2": 4.72, "asymmetry": 0.04}}}, "ground_state": {"method": "r²SCAN", "program": "dft", "energy_above_hull_meV_per_atom": 0, "magnetic_order": "none"}, "notes_on_the_results": {"notes": ["At Be, Vzz is under 0.005 in size, and is counted as zero."]}, "run_times": {"this_property": ["r²SCAN single point with electric field gradients (13 atoms, 245 k-points): 12 s on 4 vCPUs (Intel Xeon)."]}}